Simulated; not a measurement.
{"formula": "SrAcAl3O7", "space_group": "Cmm2", "property": "vacancy", "of": {"defect": "Sr vacancy", "charge": 0}, "method": {"name": "r²SCAN supercell, relaxed in a fixed cell", "program": "dft", "known_error": "In 25 pure metals the vacancy's energy was 0.3 eV from the measured one on average and up to 1.1 eV off, and five vacancies other than O's in compounds with a gap were 0.2 to 1.1 eV too low; no alloy or metallic compound was checked, and of magnetic compounds only two oxides, whose O vacancies were 0.3 and 0.9 eV too high."}, "notes": ["It is in a supercell of 96 atoms that repeats every 11.1 Å.", "In the compound the chemical potential of Sr is at most its element's, and wherever it is lower, the vacancy costs less by as much.", "Only the neutral defect was calculated, though in a crystal with a gap a charged one may cost less.", "The values leave out spin–orbit coupling.", "The remaining notes are on the crystal's structure and ground state.", "The gap in r²SCAN is typically 20 to 30% too narrow, by our tests."], "caution": "Some of these results are doubtful; see the notes after them.", "values": {"formation_energy_with_its_atom_put_in_its_element_eV": 10.93, "the_same_with_no_atom_moved_eV": 11.81, "element_as": "fcc Sr (space group Fm-3m, ferromagnetic in r²SCAN, unlike the real metal; the moments lower that metal by about 8 meV per Sr atom)", "change_of_net_moment_muB": 2.0}, "structure": {"cell": {"a": 11.136, "b": 11.365, "c": 5.302}, "sites": [["Sr", "4d", 0.16, 0, 0], ["Al", "4c", 0.25, 0.25, 0.4847], ["Al", "4d", 0.355, 0, 0.4529], ["Al", "4e", 0, 0.1395, 0.525], ["Ac", "4e", 0, 0.3347, 0.9828], ["O", "2a", 0, 0, 0.6581], ["O", "2b", 0, 0.5, 0.3207], ["O", "4d", 0.3615, 0, 0.7803], ["O", "4e", 0, 0.1424, 0.1988], ["O", "8f", 0.1243, 0.2109, 0.6704], ["O", "8f", 0.2077, 0.3743, 0.3038]], "relaxed_in": "r²SCAN", "starting_structure": "a guess, made by putting other elements into another crystal's structure, and relaxing or resizing it with learned potentials"}, "ground_state": {"method": "r²SCAN", "program": "dft", "energy_above_hull_meV_per_atom": 0, "magnetic_order": "none"}, "notes_on_the_results": {"notes": ["Relaxing moves the nearest atoms: 8 O by 0.12 to 0.40 Å outwards. The distances that shorten by 0.4 Å or more, to under 3.6 Å, are 1 Al–O from 3.60 to 3.20 Å and 1 O–O from 3.08 to 2.48 Å.", "The crystal's gap in r²SCAN is 4.81 eV, and the vacancy leaves 1.0 empty states in it, about 0.7 eV above the valence band, and 1.0 empty states about 0.1 eV above the valence band.", "Many real oxides, nitrides and halides trap a hole on one or two anions beside a cation's vacancy, and a functional without exact exchange tends to spread it. So such a vacancy's empty levels may lie much deeper in the gap, and nothing here shows that it is a shallow acceptor.", "A learned potential (PET-OMat) gave DFT its first guess, and found no other low minimum by pushing the atoms around this vacancy. From the undistorted crystal, DFT reached the same energy. Four further starting structures for DFT had a new bond between two of the vacancy's anions. Those gave no clearly lower form. Also relaxed: the same site from a starting structure with bonded anions, 0.38 eV higher (its largest move is O's 2.12 Å and its shortest new contact is O–O at 1.48 Å); the same site from a starting structure with bonded anions, 0.89 eV higher (its largest move is O's 2.88 Å, its shortest new contact is O–O at 1.48 Å and its highest filled level lies about 0.3 eV above the valence band); the same site from a starting structure with bonded anions, 2.61 eV higher (its largest move is O's 0.66 Å, its shortest new contact is O–O at 1.60 Å and its highest filled level lies about 0.3 eV above the valence band); the same site from a starting structure with bonded anions, 3.21 eV higher."]}, "run_times": {"this_property": ["The learned potential PET-OMat, relaxations of a supercell with a vacancy (95 atoms, 1 defect position): 66 s on 16 vCPUs (Intel Xeon).", "r²SCAN relaxation in a fixed cell, 9 runs (9 k-points): from 2.5 min (96 atoms, 5 steps) to 47 min (95 atoms, 34 steps) on 16 vCPUs, summing to 3.1 h.", "r²SCAN single point, 19 runs (95 atoms, spin-polarised): from 2.3 min to 12 min (both of those: 9 k-points) on 16 vCPUs, summing to 2.1 h.", "r²SCAN single point, 2 runs (24 atoms): 51 s (36 k-points) and 67 s (64 k-points) on 4 vCPUs (Intel Xeon).", "Together these used 84 vCPU-hours.", "Its runs, timed or not, include those on the perfect crystal, but not any shared ones behind its element's energy."]}}